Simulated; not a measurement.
{"formula": "Cu2ZnSnSeS3", "space_group": "P1", "property": "Seebeck coefficient against doping and temperature", "of": {"carriers": "holes"}, "method": {"name": "Boltzmann equation at a constant relaxation time, on r²SCAN's bands with spin–orbit coupling", "program": "The DFT code and BoltzTraP2 26.3.1", "known_error": "In our tests on 18 doped crystals with gaps under 1 eV in r²SCAN, it missed 76 measured coefficients by 24 μV/K in the median, and nine in ten by under 100."}, "notes": ["BoltzTraP2 interpolated the bands from 684 k-points that symmetry leaves distinct, and misses further points near the edges by about 2 meV.", "The undoped values hang on the gap, and the coefficient above all on the assumption that electrons and holes have the same relaxation time. At 300 K they hold only for a perfect crystal, since a real one's defects can outnumber so few carriers.", "Each mass is that of one parabolic band with as many holes and the same conductivity or Seebeck coefficient. Those are of the holes alone, and count the undoped crystal's own among them.", "The values without an axis are for grains of all orientations side by side. In so low a symmetry the axes are the conductivity's principal ones, which are found anew at each doping and temperature.", "While one sign of carrier conducts, the coefficient depends on how the relaxation time changes with energy, and not on its length. The second set of values has scattering in proportion to the density of states, which in doped crystals missed measurements by more, nearly always falling short, and sometimes had the wrong sign.", "Doping only moves the Fermi level in the static crystal's bands, which is crude at 10²¹ per cm³. Phonon drag and polarons are left out, and whether the crystal can be so doped or so heated isn't calculated.", "The remaining notes are on the crystal's structure and ground state.", "r²SCAN puts Cu's and Ag's filled d levels too high, so such a compound's gap is typically 0.6 to 1.1 eV too narrow, and can close."], "caution": "Some of these results are doubtful; see the notes after them.", "values": {"net_doping_per_cm3": [1e+18, 1e+19, 1e+20, 1e+21], "seebeck_coefficient_microvolt_per_K": {"300 K": [525, 334, 180, 72], "600 K": [82, 458, 288, 130], "900 K": [-111, 161, 340, 170]}, "seebeck_coefficient_with_scattering_by_density_of_states_microvolt_per_K": {"300 K": [402, 216, 77, 34], "600 K": [-346, -41, 168, 64], "900 K": [-193, -245, -4, 89]}, "seebeck_coefficient_by_axis_microvolt_per_K": {"best conducting": {"300 K": [498, 307, 157, 64], "600 K": [152, 437, 264, 119], "900 K": [-86, 194, 324, 159]}, "second": {"300 K": [551, 357, 192, 75], "600 K": [55, 468, 298, 134], "900 K": [-126, 147, 346, 174]}, "third": {"300 K": [587, 394, 223, 81], "600 K": [11, 487, 318, 141], "900 K": [-125, 131, 357, 179]}}, "conductivity_over_relaxation_time_1e18_per_ohm_m_s": {"300 K": [0.038, 0.37, 3.3, 28], "600 K": [0.079, 0.31, 3.0, 26], "900 K": [0.61, 0.53, 2.6, 24]}, "conductivity_over_relaxation_time_by_axis_1e18_per_ohm_m_s": {"best conducting": {"300 K": [0.068, 0.65, 5.1, 34], "600 K": [0.097, 0.44, 4.0, 31], "900 K": [0.67, 0.62, 3.3, 28]}, "second": {"300 K": [0.029, 0.29, 2.8, 27], "600 K": [0.074, 0.28, 2.7, 25], "900 K": [0.6, 0.5, 2.5, 23]}, "third": {"300 K": [0.017, 0.18, 1.9, 24], "600 K": [0.065, 0.22, 2.2, 23], "900 K": [0.56, 0.46, 2.1, 21]}}, "undoped_seebeck_coefficient_microvolt_per_K": {"300 K": -450, "600 K": -210, "900 K": -134}, "undoped_seebeck_coefficient_with_scattering_by_density_of_states_microvolt_per_K": {"300 K": -615, "600 K": -290, "900 K": -185}, "undoped_seebeck_coefficient_by_axis_microvolt_per_K": {"best conducting": {"300 K": -329, "600 K": -171, "900 K": -114}, "second": {"300 K": -495, "600 K": -222, "900 K": -148}, "third": {"300 K": -560, "600 K": -244, "900 K": -145}}, "undoped_conductivity_over_relaxation_time_1e18_per_ohm_m_s": {"300 K": 0.00095, "600 K": 0.11, "900 K": 0.65}, "undoped_conductivity_over_relaxation_time_by_axis_1e18_per_ohm_m_s": {"best conducting": {"300 K": 0.0011, "600 K": 0.12, "900 K": 0.7}, "second": {"300 K": 0.00091, "600 K": 0.11, "900 K": 0.64}, "third": {"300 K": 0.00083, "600 K": 0.1, "900 K": 0.6}}, "undoped_carriers_of_each_sign_per_cm3": {"300 K": 3500000000000000.0, "600 K": 5.2e+17, "900 K": 4.2e+18}, "fermi_level_below_the_valence_band_top_eV": {"300 K": [-0.08, -0.02, 0.05, 0.19], "600 K": [-0.24, -0.13, 0.0, 0.17], "900 K": [-0.32, -0.25, -0.08, 0.13]}, "conductivity_mass_in_electron_masses": {"300 K": [0.74, 0.76, 0.86, 1.0], "600 K": [0.92, 0.92, 0.95, 1.1], "900 K": [1.1, 1.1, 1.1, 1.2]}, "seebeck_mass_in_electron_masses": {"300 K": [1.3, 1.3, 1.7, 2.5], "600 K": [2.0, 2.0, 2.1, 2.5], "900 K": [2.3, 2.3, 2.3, 2.4]}, "highest_power_factor_over_relaxation_time_1e10_W_per_m_K2_s": {"300 K": 16, "600 K": 44, "900 K": 68}, "doping_at_that_power_factor_per_cm3": {"300 K": 6e+20, "600 K": 1e+21, "900 K": 1e+21}, "seebeck_coefficient_at_that_power_factor_microvolt_per_K": {"300 K": 95, "600 K": 132, "900 K": 170}, "with_a_coefficient_of_at_least_100_microvolt_per_K": {"highest_power_factor_over_relaxation_time_1e10_W_per_m_K2_s": {"300 K": 16}, "doping_at_that_power_factor_per_cm3": {"300 K": 5e+20}, "seebeck_coefficient_at_that_power_factor_microvolt_per_K": {"300 K": 101}}, "gap_of_these_bands_eV": 0.37}, "structure": {"cell": {"a": 5.484, "b": 5.479, "c": 6.722, "alpha": 114.16, "beta": 114.22, "gamma": 89.84}, "sites": [["Cu", "1a", 0, 0, 0], ["Cu", "1a", 0.2061, 0.736, 0.4715], ["Zn", "1a", 0.4732, 0.5179, 0.9916], ["Sn", "1a", 0.7311, 0.2601, 0.4845], ["Se", "1a", 0.5979, 0.1151, 0.7468], ["S", "1a", 0.1143, 0.6496, 0.7428], ["S", "1a", 0.3364, 0.3847, 0.2277], ["S", "1a", 0.8604, 0.8702, 0.2272]], "relaxed_in": "r²SCAN", "starting_structure": "a calculated one from the Materials Project"}, "ground_state": {"method": "r²SCAN", "program": "dft", "energy_above_hull_meV_per_atom": 13, "magnetic_order": "none"}, "notes_on_the_results": {"notes": ["The undoped crystal's own electrons and holes change the coefficient by 10 μV/K or more up to 10¹⁹ per cm³ at 600 K and up to 10¹⁹ at 900 K, and the second set's often at heavier doping and lower temperature too. Those values, of which some even have their sign reversed, hang on the gap, and on giving electrons and holes the same relaxation time. r²SCAN usually makes a gap too narrow. HSE06 gives these bands a gap of 1.16 eV.", "The bands have a gap of 0.37 eV, against a gap of 0.37 eV without spin–orbit coupling.", "Within 0.3 eV of their top, the valence bands have maxima at Γ (one valley), at Γ (one valley, 0.07 eV lower) and at Γ (one valley, 0.11 eV lower).", "The highest power factor is sought among the dopings of 10¹⁷ to 10²¹ per cm³ that give the coefficient the carriers' own sign, and leave the Fermi level within 0.5 eV of the gap. At 900 K it is still rising at one of those limits. At 300 K its coefficient is under 100 μV/K in size, so the carriers' own conduction of heat would leave a poor thermoelectric."]}, "run_times": {"this_property": ["r²SCAN+SOC single point with band energies, 3 runs (8 atoms, 150 k-points): from 63 s (bands at 148 k-points) to 98 s (bands at 303 k-points) on 16 vCPUs (AMD EPYC), summing to 3.9 min.", "BoltzTraP2, band interpolation and Boltzmann transport (8 atoms, 12 bands, 684 irreducible k-points): 14 s on 4 vCPUs (Intel Xeon).", "BoltzTraP2, band interpolation and search for valleys (8 atoms, 12 bands, 684 irreducible k-points): 10 s on 4 vCPUs (Intel Xeon).", "Together these used 64 vCPU-minutes."]}}